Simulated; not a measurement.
{"formula": "LaAs", "space_group": "Fm-3m", "property": "Seebeck coefficient against doping and temperature", "of": {"carriers": "electrons"}, "method": {"name": "Boltzmann equation at a constant relaxation time, on HSE06's bands with spin–orbit coupling, as our own script fitted them to its levels and r²SCAN's", "program": "The DFT code and BoltzTraP2 26.3.1", "known_error": "In our tests on five undoped semimetals at 300 K, it had the wrong sign in two, and missed the measured coefficients by 8 to 79 μV/K, while it gave another, Fe₂VAl, a false gap of about 1 eV. In later tests with the DFT code on ScAs and WSi₂, whose bands overlap by over 1 eV, it had the right signs, and missed their small coefficients by up to 7 μV/K. In our tests on 16 doped crystals with gaps under 1 eV in r²SCAN, it missed 66 measured coefficients by 20 μV/K in the median, and nine in ten by under 70."}, "notes": ["BoltzTraP2 interpolated the bands from 220 k-points that symmetry leaves distinct, and misses further points near the edges by about 1 meV.", "Each mass is that of one parabolic band with as many electrons and the same conductivity or Seebeck coefficient. Those are of the electrons alone, and count the undoped crystal's own among them.", "While one sign of carrier conducts, the coefficient depends on how the relaxation time changes with energy, and not on its length. The second set of values has scattering in proportion to the density of states, which in doped crystals missed measurements by more, nearly always falling short, and sometimes had the wrong sign. Among undoped semimetals it had the measured sign in CoSi, NbP, NbAs, TaAs and ScAs, but on r²SCAN's bands not in Fe₂VAl.", "Doping only moves the Fermi level in the static crystal's bands, which is crude at 10²¹ per cm³. Phonon drag and polarons are left out, and whether the crystal can be so doped or so heated isn't calculated."], "caution": "Some of these results are doubtful; see the notes after them.", "values": {"net_doping_per_cm3": [1e+18, 1e+19, 1e+20, 1e+21], "seebeck_coefficient_microvolt_per_K": {"300 K": [-35, -41, -54, -19], "600 K": [-46, -53, -83, -38], "900 K": [-46, -52, -90, -56]}, "seebeck_coefficient_with_scattering_by_density_of_states_microvolt_per_K": {"300 K": [-31, -36, -34, -5], "600 K": [-37, -41, -49, -11], "900 K": [-41, -43, -52, -17]}, "conductivity_over_relaxation_time_1e18_per_ohm_m_s": {"300 K": [8.9, 9.3, 17, 96], "600 K": [12, 12, 18, 95], "900 K": [16, 17, 21, 94]}, "undoped_seebeck_coefficient_microvolt_per_K": {"300 K": -34, "600 K": -45, "900 K": -45}, "undoped_seebeck_coefficient_with_scattering_by_density_of_states_microvolt_per_K": {"300 K": -31, "600 K": -37, "900 K": -41}, "undoped_conductivity_over_relaxation_time_1e18_per_ohm_m_s": {"300 K": 8.9, "600 K": 12, "900 K": 16}, "undoped_carriers_of_each_sign_per_cm3": {"300 K": 3e+19, "600 K": 4.6e+19, "900 K": 7e+19}, "fermi_level_above_the_conduction_band_bottom_eV": {"300 K": [0.07, 0.08, 0.17, 0.56], "600 K": [0.07, 0.08, 0.16, 0.56], "900 K": [0.07, 0.08, 0.15, 0.55]}, "conductivity_mass_in_electron_masses": {"300 K": [0.14, 0.15, 0.17, 0.29], "600 K": [0.17, 0.17, 0.19, 0.3], "900 K": [0.19, 0.19, 0.2, 0.3]}, "seebeck_mass_in_electron_masses": {"300 K": [0.41, 0.42, 0.45, 0.63], "600 K": [0.45, 0.45, 0.47, 0.63], "900 K": [0.48, 0.48, 0.5, 0.64]}, "highest_power_factor_over_relaxation_time_1e10_W_per_m_K2_s": {"300 K": 5.2, "600 K": 17, "900 K": 33}, "doping_at_that_power_factor_per_cm3": {"300 K": 1e+20, "600 K": 3e+20, "900 K": 5e+20}, "seebeck_coefficient_at_that_power_factor_microvolt_per_K": {"300 K": -49, "600 K": -70, "900 K": -79}, "overlap_of_these_bands_eV": 0.14}, "structure": {"cell": {"a": 6.176}, "sites": [["La", "4a", 0, 0, 0], ["As", "4b", 0.5, 0.5, 0.5]], "relaxed_in": "r²SCAN+rVV10", "starting_structure": "a measured one from the Crystallography Open Database"}, "ground_state": {"method": "r²SCAN+rVV10", "program": "dft", "energy_above_hull_meV_per_atom": 0, "magnetic_order": "none"}, "notes_on_the_results": {"notes": ["The bands are r²SCAN's, corrected by a fit to HSE06's own levels at 58 k-points. Near the edges the fit misses a point that is left out of it by about 1 meV, on average.", "The bands have an overlap of 0.14 eV, against an overlap of 0.04 eV in r²SCAN with spin–orbit coupling. A narrow gap or an overlap can change much with the method, and these results with it. HSE06 places f bands only roughly, so these results would be unreliable if the narrow f bands of La lay near a band edge, which this calculation doesn't tell.", "Within 0.3 eV of their bottom, the conduction bands have minima at X (3 valleys). Valleys with a barrier of under 15 meV between them count as one.", "If the real crystal has a gap, even HSE06 may leave it too narrow or closed, since the structure was relaxed without one, which can move the bonds that set it.", "The undoped crystal's own electrons and holes change the coefficient by 10 μV/K or more up to 10¹⁹ per cm³ at 300 K, up to 10²⁰ at 600 K and up to 10²⁰ at 900 K, and the second set's often at heavier doping and lower temperature too. Those values hang on the overlap, and on giving electrons and holes the same relaxation time.", "The undoped values hang on the overlap, and the coefficient above all on the assumption that electrons and holes have the same relaxation time.", "The highest power factor is sought among the dopings of 10¹⁷ to 10²¹ per cm³ that give the coefficient the carriers' own sign, and leave the Fermi level within 0.5 eV of the overlap. At 300, 600 and 900 K its coefficient is under 100 μV/K in size, so the carriers' own conduction of heat would leave a poor thermoelectric.", "The remaining notes are on the crystal's structure and ground state.", "The ground state's bands, in r²SCAN+rVV10, touch or overlap only slightly, and that functional can close a real gap."]}, "run_times": {"this_property": ["r²SCAN single point, 2 runs (2 atoms): 4 s (6×6×6 k-mesh) and 9 s (15×15×15 k-mesh) on 4 vCPUs (AMD EPYC).", "r²SCAN single point with band energies, 3 runs (2 atoms, 9×9×9 k-mesh): from 5 s (bands at 3 k-points) to 8 s (bands at 133 k-points) on 4 vCPUs (AMD EPYC), summing to 19 s.", "r²SCAN+SOC single point with band energies, 8 runs (2 atoms, 1,024 k-points): from 6 s (bands at 11 k-points) to 13 s (bands at 35 k-points) on 4 vCPUs (AMD EPYC), summing to 77 s.", "Gaussian-process model of a hybrid's correction to the bands, 3 runs: 1 to 2 s each on 4 vCPUs (AMD EPYC), summing to 5 s.", "HSE06+SOC single point with band energies, 2 runs (2 atoms, 5×5×5 k-mesh, light settings): 2.6 min (bands at 20 k-points) and 3.3 min (bands at 28 k-points) on 16 vCPUs (AMD EPYC).", "BoltzTraP2, band interpolation and Boltzmann transport (2 atoms, 4 bands, 220 irreducible k-points): 24 s on 4 vCPUs (AMD EPYC).", "BoltzTraP2, band interpolation and search for valleys (2 atoms, 4 bands, 220 irreducible k-points): 24 s on 4 vCPUs (AMD EPYC).", "Together these used 1.8 vCPU-hours."]}}